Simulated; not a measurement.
{"fragment": "CH2", "formula": "CH2", "face": "Mo(111)", "about": "Part of a network of reactions for the thermal atomic layer deposition of Mo on itself. The slab was cut from the crystal at rev-vdW-DF2's lattice (a = 3.149 Å), and is 9.7 Å thick, with its lowest 50% of atoms held. In rev-vdW-DF2 its surface energy is 8% above that of the lowest face that was tried, (110). In rev-vdW-DF2's tests of this slab with Cl, CO and an adatom, a finer k-mesh than the energies' moved an energy of adsorption by up to 0.03 eV (1.5%), a wider cell (where the site was the same) by 0.010 eV (0.6%), and more held layers by 0.06 eV (3.7%), where the percentages are of those energies' mean size.", "method": "Plane-wave PAW DFT. rev-vdW-DF2 made the structures and vibrations, from starts that learned potentials proposed, and r²SCAN+rVV10, optB88-vdW and RPBE are single points on those structures. optB88-vdW is close kin to rev-vdW-DF2, so their agreement shows little, and RPBE has no dispersion, so it binds large fragments too weakly. A star marks what is adsorbed. Each fragment is alone in its cell on a clean face, where a film that grows is crowded and rough. Energies are electronic, with no zero-point energy unless they say so. The slab is Mo84, with its lowest 42 atoms held, in a cell of 1.20 nm² by 25 Å, with a dipole correction. Its k-mesh is 2×2 shifted for structures and 3×3 shifted for energies, which are extrapolated from a Gaussian smearing of 0.2 eV. Each energy had a search for lower electronic states. rev-vdW-DF2's also tested for a magnet, and the other methods have spin only where it found one. Free molecules and solids were relaxed in rev-vdW-DF2 too, in cells and meshes of their own, and each method has one cutoff for them and the slab. Atoms count as bonded within 1.22 times the sum of their covalent radii plus 0.1 Å, and hollows of different stacking aren't told apart. Wavenumbers are with the slab held still, so by the reduced mass the stretch of a bond to one of its atoms is too low, by up to about half where that atom is much the lighter.", "search": "The learned potential PET-MAD relaxed 32 starts, which were made by docking it at random sites. It then tried 16 changes to the lowest. Another learned potential relaxed 96 more starts. DFT relaxed 3 of the proposed structures.", "known_errors": ["Against 9 binding energies of H, O and small molecules on Ru, Rh and Ir, derived from measurements, the mean absolute error was 0.33 eV (29% of the mean size) in rev-vdW-DF2, 0.49 (43%) in r²SCAN+rVV10, 0.33 (29%) in optB88-vdW and 0.29 (25%) in RPBE. In rev-vdW-DF2, all of them were too strong. RPBE's error is mostly that of NH₃ and two alkanes, which it binds too weakly or not at all. In rev-vdW-DF2, 7 differences between them of over 0.2 eV (0.61 on average) were 25% off, and 100% had the right sign. So rev-vdW-DF2 missed our pass mark (0.2 eV and 25%, with differences under 50% off and 85% right in sign). Trends between faces are barely tested. No measured case had a halogen, a precursor or a large ligand, or was on Mo or a compound.", "A random 75 early fragments were searched again, about three times as hard and from another seed. In rev-vdW-DF2 that found a state over 0.1 eV lower (3% of a mean formation energy) in 6 of them, by at most 0.8 eV. The larger ones among them had had about 50 to 65 starts on PET-MAD, where later ones have 112."], "formation_energy_eV": {"reaction": "CH4(g) → CH2* + H2(g)", "rev-vdW-DF2": 0.5, "r²SCAN+rVV10": 0.52, "optB88-vdW": 0.51, "RPBE": 0.9, "range": "0.40 eV, 66% of their mean size (0.02 eV without RPBE)", "signs": "agree"}, "in_rev-vdW-DF2": {"bonded": "C to 3 Mo", "bonds_to_the_slab_Å": {"C1–Mo(s)": [2.16, 2.38, 2.38]}, "own_bonds_Å": {"C1–H2": 1.11, "C1–H3": 1.11}, "bader_charge_e": -0.8, "bader_charges_e": {"C1": -0.8, "H2": -0.0, "H3": 0.01}, "work_function_eV": {"clean": 4.27, "with_it": 4.23}, "d_band_centre_of_the_bonded_atoms_when_clean_eV": -0.13, "largest_move_of_a_slab_atom_Å": 0.18, "wavenumbers_cm-1": "197 212 395 496 532 688 1267 2854 2933", "poses_and_their_eV_above_it_on_the_structures_mesh": [["C to 3 Mo", 0.0], ["C to 4 Mo; H to 1 Mo (×2)", 0.14]], "structure_Å": "C1 0.00 0.00 1.20; H2 0.20 -0.59 2.11; H3 -0.36 1.01 1.48; Mo(s) 0.33 -0.96 -0.70; Mo(s) 1.86 0.98 0.08; Mo(s) -2.06 -0.39 0.08"}, "run_times": ["a search for a fragment's poses with the learned potential PET-MAD (87 atoms): 81 s on 16 vCPUs (AMD EPYC).", "relaxations with a learned potential, and not DFT (87 atoms): 9 s on one shared H100.", "rev-vdW-DF2 relaxation of a slab, 4 runs (84 to 87 atoms): 69 to 138 s each on 16 vCPUs (AMD EPYC, Intel Xeon).", "rev-vdW-DF2 single point on a slab, with a search for lower electronic states, 3 runs (84 to 87 atoms): 55 to 929 s each on 16 vCPUs (AMD EPYC, Intel Xeon).", "r²SCAN+rVV10 single point on a slab, with a search for lower electronic states, 2 runs (84 to 87 atoms): 183 to 195 s each on 16 vCPUs (AMD EPYC).", "optB88-vdW single point on a slab, with a search for lower electronic states, 2 runs (84 to 87 atoms): 81 to 172 s each on 16 vCPUs (Intel Xeon).", "RPBE single point on a slab, with a search for lower electronic states, 2 runs (84 to 87 atoms): 79 to 168 s each on 16 vCPUs (AMD EPYC, Intel Xeon).", "rev-vdW-DF2 force constants of an adsorbate by finite differences in the DFT code (87 atoms): 441 s on 16 vCPUs (AMD EPYC)."]}